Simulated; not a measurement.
{"formula": "Bi2Se3", "space_group": "R-3m", "property": "sound speeds, the Debye temperature, and rough estimates of the thermal conductivity", "method": {"name": "Christoffel's equation for sound, starting from the crystal as relaxed in vdW-DF2", "program": "VASP 6.6.1", "run_in": "vdW-DF2", "by_quantity": ["Debye temperature, longitudinal speed of sound, transverse speed of sound: vdW-DF2, from the elastic constants"], "in_general": "The elastic constants, from strained cells in the ground state's own method, give the speeds and the Debye temperature. Cahill's model gives the conductivity of a glass, and Slack's formula a rough one for the crystal, with no scattering calculated and the anharmonicity guessed from Poisson's ratio. In our test on 51 measured crystals, with r²SCAN's elastic constants, Slack's was typically off by a factor of 2.6, either way. The ground state's own program gives the stresses. Our own scripts fit the elastic constants to them, and apply the published formulas."}, "structure": {"cell": {"a": 4.339, "c": 30.409}, "sites": [["Bi", "6c", 0, 0, 0.3997], ["Se", "3a", 0, 0, 0], ["Se", "6c", 0, 0, 0.215]], "relaxed_in": "vdW-DF2", "starting_structure": "a measured one from the Crystallography Open Database"}, "values": {"longitudinal_sound_speed_of_a_polycrystal_in_km/s": 2.65, "shear_sound_speed_of_a_polycrystal_in_km/s": 1.52, "Debye_mean_of_the_sound_speeds_in_km/s": 1.63, "highest_sound_speed_in_any_direction_in_km/s": 3.24, "lowest_sound_speed_in_any_direction_in_km/s": 1.21, "acoustic_impedance_of_a_polycrystal_in_MRayl": 17.5, "Debye_temperature_from_the_elastic_constants_in_K": 151, "least_lattice_thermal_conductivity_at_300_K_by_Cahill's_model_in_W/(m_K)": 0.3, "lattice_thermal_conductivity_at_300_K_by_Slack's_formula_in_W/(m_K)": 2.3}, "notes_on_the_results": {"notes": ["Sound, from the elastic constants by VASP's vdW-DF2: in a polycrystal 2.65 km/s lengthwise and 1.52 in shear, from a bulk modulus of 26.0 GPa, a shear modulus of 15.3 GPa and a density of 6.58 g/cm³. Its acoustic impedance is 17.5 MRayl.", "The three waves' speeds in km/s are 3.18, 2.00 and 1.21 along a; 2.04, 1.36 and 1.36 along c. Over all directions they range from 1.21 to 3.24.", "Debye temperature: 151 K, from a mean speed of 1.63 km/s, which is over the single crystal's directions and weights the slowest waves most.", "Cahill's model gives 0.30 W/(m K) at 300 K for the conductivity that its lattice would have as a glass, which is roughly the least that it could have.", "Slack's formula gives 2.3 W/(m K) at 300 K, for 5 atoms in the primitive cell and a Grüneisen parameter of 1.52, which is only guessed from Poisson's ratio, 0.25. No scattering of phonons was calculated."]}, "run_times": {"this_calculation": ["The learned potential PET-OMat, finite-difference Hessian to precondition DFT's relaxation, 5 runs (5 atoms): 7 to 14 s each on 4 vCPUs (Intel Xeon), summing to 50 s.", "VASP, vdW-DF2 relaxation in a fixed cell for the elastic constants, 5 runs (5 atoms, 16×16×16 k-mesh): from 8.3 min (3 steps) to 64 min (5 steps) on 16 vCPUs, summing to 3.4 h.", "VASP, vdW-DF2 single point for the elastic constants (5 atoms, 16×16×16 k-mesh): 3.5 min on 16 vCPUs (Intel Xeon).", "Together these used 55 vCPU-hours."]}}